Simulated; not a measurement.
{"formula": "Ba2YBiO6", "space_group": "Fm-3m", "property": "Raman spectrum", "method": {"name": "harmonic modes at Γ, from force constants, Born charges and Raman tensors by perturbation theory in r²SCAN, with Placzek's formula for a powder's areas at 532 nm and 300 K, off resonance", "program": "The DFT code, with our own scripts for the modes, their symmetries and their areas", "known_error": "In our tests on 40 insulators, half of 110 measured Raman lines were met within 1.4%, and nine in ten within 7%; none of those crystals had an imaginary mode at Γ."}, "notes": ["Strongest means of largest area. Widths aren't calculated, and a narrow line may stand taller.", "Only a few kinds of bond are examined in naming a mode's motion, so it may also stretch others.", "The vibrations are calculated without spin–orbit coupling, which can shift them with such heavy atoms.", "The remaining notes are on the crystal's structure and ground state.", "A real form can lie above another if it is made at high pressure or temperature. DFT can also misrank two forms, as r²SCAN puts rutile above anatase, and hcp Co above bcc.", "The gap in r²SCAN is typically 20 to 30% too narrow, by our tests."], "caution": "Some of these results are doubtful; see the notes after them.", "structure": {"cell": {"a": 8.604}, "sites": [["Ba", "8c", 0.25, 0.25, 0.25], ["Y", "4a", 0, 0, 0], ["Bi", "4b", 0.5, 0.5, 0.5], ["O", "24e", 0.2571, 0, 0]], "relaxed_in": "r²SCAN", "starting_structure": "a measured one from the Crystallography Open Database"}, "values": {"lines_allowed_by_symmetry": 4, "strongest_line_cm-1": null, "strongest_line_percent_of_area": null, "strongest_line_efficiency_1e-9_per_cm_per_sr": null, "total_efficiency_1e-9_per_cm_per_sr": null, "lines": [{"frequency_cm-1": 83, "symmetry": "T2g", "area_percent_of_strongest": null, "kinetic_energy_and_motion": "Ba 98%"}, {"frequency_cm-1": 322, "symmetry": "T2g", "area_percent_of_strongest": null, "kinetic_energy_and_motion": "O 98%"}, {"frequency_cm-1": 549, "symmetry": "Eg", "area_percent_of_strongest": null, "kinetic_energy_and_motion": "O 100%; stretches Bi–O and Y–O"}, {"frequency_cm-1": 719, "symmetry": "A1g", "area_percent_of_strongest": null, "kinetic_energy_and_motion": "O 100%; stretches Bi–O and Y–O"}], "optical_modes_by_where_symmetry_allows_them": {"Raman": "A1g + Eg + 2T2g", "infrared": "4T1u", "neither Raman nor infrared": "T1g + T2u"}, "mean_electronic_permittivity": 4.31}, "ground_state": {"method": "r²SCAN", "program": "dft", "energy_above_hull_meV_per_atom": 7, "magnetic_order": "none"}, "notes_on_the_results": {"notes": ["By the unsettled areas, the line of largest area, at 719 cm⁻¹ and of symmetry A1g, has an efficiency of 766 × 10⁻⁹ per cm and steradian, and 75% of the area of all the lines. Together, they have 1022 × 10⁻⁹ per cm and steradian.", "No strongest line or area counts as a value, since the structure is unstable as calculated.", "In the vibration at 719 cm⁻¹, with the largest move of an atom taken as 0.1 Å, the first-order changes of length include +0.10 Å for Bi–O (2.09 Å long) and −0.10 Å for Y–O (2.21 Å long).", "With a least direct gap of only 2.86 eV in r²SCAN, the Raman strengths are rough, and in our test a gap of 1.2 eV gave ZnO the wrong strongest line. They grow fast as a gap narrows, so any error in the gap shows in them, and a laser of 2.33 eV that is near the real gap, or above it, gives other strengths, by resonance.", "An imaginary frequency means that in r²SCAN the crystal would distort along that vibration. Moving the atoms along the vibration at 103i cm⁻¹ would lower the space group to I4/m, R-3 or C2/m, or further, depending on how its components are combined.", "An imaginary mode, T1g at 103i cm⁻¹, isn't Raman-active, and so isn't among the lines.", "Its harmonic spectrum, by frozen waves, has a mode of 103i cm⁻¹ at Γ, so the crystal may distort at 0 K, and all of this is for the undistorted structure.", "The remaining notes are on the crystal's structure and ground state.", "The crystal lies 7 meV per atom above another structure of this formula, one built by analogy with a form of Ba₂TbBiO₆, in space group C2/m."]}, "run_times": {"this_property": ["r²SCAN DFPT Γ-point phonons, permittivity and Born charges with their ground state (10 atoms, 5×5×5 k-mesh, further k-points of its own for the field's response): 21 s on 16 vCPUs (AMD EPYC).", "r²SCAN DFPT Raman tensors and χ⁽²⁾ with their ground state (10 atoms, 4×4×4 k-mesh, 5×5×5 k-mesh for the density and further k-points of its own for the field's response): 28 s on 16 vCPUs (AMD EPYC).", "Together these used 13 vCPU-minutes."]}}